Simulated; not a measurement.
{"formula": "Ti9Fe2Ru18B8", "space_group": "P4/mbm", "property": "altermagnetism and spin splitting", "method": {"name": "r²SCAN", "program": "dft", "known_error": "Its classing of a given order agreed with a second analysis for all 137 antiferromagnets in our tests, so it is as sure as the calculated order and structure."}, "notes": ["These values belong to the calculated collinear order, which may well not be the real one, and another order would have others.", "The remaining notes are on the crystal's structure and ground state.", "r²SCAN puts the magnetic metals Cr, Fe and Co too low in energy beside many of their compounds, so one that has been made can seem unstable, most of all where that element is among its competing phases.", "r²SCAN can give a metal moments that are too large, or that the real one lacks, and can choose the wrong order."], "caution": "Some of these results are doubtful; see the notes after them.", "structure": {"cell": {"a": 17.518, "c": 2.979}, "sites": [["Ti", "2a", 0, 0, 0], ["Ti", "4g", 0.1725, 0.6725, 0], ["Ti", "4g", 0.3026, 0.8026, 0], ["Ti", "8i", 0.0358, 0.8126, 0], ["Fe", "4g", 0.0512, 0.5512, 0], ["Ru", "4h", 0.4203, 0.9203, 0.5], ["Ru", "8j", 0.0521, 0.6708, 0.5], ["Ru", "8j", 0.0685, 0.0989, 0.5], ["Ru", "8j", 0.081, 0.2555, 0.5], ["Ru", "8j", 0.1685, 0.7899, 0.5], ["B", "8i", 0.0372, 0.3361, 0], ["B", "8i", 0.1205, 0.1703, 0]], "relaxed_in": "r²SCAN", "starting_structure": "a measured one from the Crystallography Open Database"}, "values": {"is_altermagnet": false, "largest_spin_moment_within_a_sphere_μB": 3.14, "best_other_order_less_best_altermagnet_meV_per_magnetic_atom": null}, "ground_state": {"method": "r²SCAN", "program": "dft", "energy_above_hull_meV_per_atom": 2, "magnetic_order": "antiferromagnetic"}, "notes_on_the_results": {"notes": ["In the calculated order, spins are opposed in all of the Fe–Fe pairs at 2.54 Å and in all at 2.98 Å. The real crystal's pattern can be another.", "It isn't an altermagnet, since a translation takes one spin's atoms to the other's, which makes the two spins' bands the same at every k-point. Of the orders that were searched, the best altermagnet lies within 4 meV per Fe of it, which is too close to rank. That compares the best order of each sort on the structure and k-points of the search's rougher runs, and so leaves out what each gains by relaxing. The two oppose about the same shares of the near pairs of spins, so a list of orders by those shares may show them as one.", "The remaining notes are on the crystal's structure and ground state.", "Against the structure on which the magnetic orders were first compared, the lowest one's relaxation shifts atoms by up to 0.08 Å."]}}